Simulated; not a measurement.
{"formula": "Ca3ZnAl4", "space_group": "Pmmn", "property": "relaxed structure and formation energy", "method": {"name": "r²SCAN", "program": "dft", "known_error": "On alloys and other crystals with few anions or none in our tests, it missed measured formation enthalpies by 0.05 eV per atom and volumes by 1.5% on average. Its competing phases and elements may have used any of our builds. Put on one zero, their energies agreed within 0.13 meV per atom in nine of ten, but about one magnetic run in fifty ended in another state."}, "notes": ["A learned potential took the relaxation's first steps, and DFT finished it. No distortion of lower symmetry was looked for, except any that an order of spins or orbitals brings, so the crystal may be unstable against one.", "The hull is built from a list of measured and predicted phases of these elements, in the same method. Most of those were relaxed by a learned potential and then loosely by DFT, which in a few left the potential's cell as it was.", "The states at the Fermi level are averaged over about 0.1 eV.", "A label such as Ca1 counts that element's sites, in the structure's order.", "The formation energy is relative to fcc Ca, hcp Zn and fcc Al.", "Our list of phases has no other structure of this formula, so none was compared."], "values": {"formation_energy_eV_per_atom": -0.294, "energy_above_hull_meV_per_atom": 49, "cohesive_energy_eV_per_atom": 3.06, "band_gap_eV": 0.0, "states_at_fermi_level_per_eV_per_atom": 0.23, "unenhanced_sommerfeld_coefficient_mJ_per_K2_per_mol_of_atoms": 0.55, "density_g_per_cm3": 2.47, "volume_Å3_per_atom": 24.65, "magnetic_order": "none", "dimensions_of_bonding": 3, "is_polar": false, "nearest_neighbours_Å": {"Zn–Al": 2.58, "Ca–Zn": 2.91}, "neighbours": {"Ca1": "2 Zn at 2.98 Å, 8 Al (2 at 3.27, 2 at 3.35 and 4 at 3.45 Å) and 2 Ca at 3.64 Å", "Ca2": "1 Zn at 2.91 Å, 8 Al at 3.29 to 3.42 Å and 3 Ca (2 at 3.62 and 1 at 3.64 Å)", "Zn": "4 Al (2 at 2.58 and 2 at 2.59 Å) and 4 Ca (2 at 2.91 and 2 at 2.98 Å)", "Al1": "1 Zn at 2.58 Å, 3 Al (2 at 2.68 and 1 at 2.82 Å) and 6 Ca at 3.29 to 3.45 Å", "Al2": "1 Zn at 2.59 Å, 4 Al (2 at 2.68, 1 at 2.75 and 1 at 2.96 Å) and 6 Ca at 3.27 to 3.42 Å"}, "lowest_mixture_of_other_formulas": [{"formula": "CaAl2", "space_group": "Fd-3m", "share_of_atoms": 0.5, "formation_energy_eV_per_atom": -0.363, "structure_is_from": "the Materials Project"}, {"formula": "Ca2Zn2Al", "space_group": "Immm", "share_of_atoms": 0.312, "formation_energy_eV_per_atom": -0.328, "structure_is_by_analogy": true}, {"formula": "Ca4Al5", "space_group": "P6_3/mmc", "share_of_atoms": 0.188, "formation_energy_eV_per_atom": -0.315, "structure_is_by_analogy": true}], "energy_above_that_mixture_meV_per_atom": 49}, "structure": {"origin_choice": 2, "cell": {"a": 5.707, "b": 11.486, "c": 6.017}, "sites": [["Ca", "2a", 0.25, 0.25, 0.0388], ["Ca", "4e", 0.25, 0.5066, 0.6844], ["Zn", "2b", 0.25, 0.75, 0.8212], ["Al", "4e", 0.25, 0.6272, 0.1806], ["Al", "4f", 0.009, 0.25, 0.5314]], "relaxed_in": "r²SCAN", "before_relaxation": {"source": "a calculated one from the Alexandria database", "space_group": "Pmmn", "origin_choice": 2, "cell": {"a": 5.704, "b": 11.463, "c": 6.063}, "sites": [["Ca", "2a", 0.25, 0.25, 0.0418], ["Ca", "4e", 0.25, 0.5058, 0.6838], ["Zn", "2b", 0.25, 0.75, 0.8221], ["Al", "4e", 0.25, 0.6235, 0.1791], ["Al", "4f", 0.009, 0.25, 0.5343]]}}, "notes_on_the_results": {"notes": ["No moments survive from a start with parallel spins.", "Its electrons could fill whole bands, but these overlap the next by at least 1.18 eV."]}, "run_times": {"relaxation_and_ground_state": ["The learned potential PET-MAD, first guess at the structure, which DFT may not use (16 atoms): 14 s on 4 vCPUs (AMD EPYC).", "r²SCAN single point, 2 runs (16 atoms): 14 s (90 k-points, light settings) and 20 s (24 k-points, spin-polarised) on 4 vCPUs (AMD EPYC).", "r²SCAN single point, 2 runs (16 atoms): 10 s (216 k-points) and 10 s (90 k-points, spin-polarised, light settings) on 16 vCPUs.", "r²SCAN relaxation (16 atoms, 100 k-points, 5 steps): 10 s on 16 vCPUs (AMD EPYC).", "r²SCAN single point with band energies (16 atoms, 144 k-points, bands at 135 k-points): 13 s on 16 vCPUs (Intel Xeon).", "Together these used 15 vCPU-minutes."]}}